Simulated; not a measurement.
{"formula": "Mo2Ni6Rh", "space_group": "C2/m", "property": "electric field gradients and quadrupole couplings", "method": {"name": "r²SCAN", "program": "our DFT code", "known_error": "In our tests on 74 crystals, 83 quadrupole couplings of various elements lay typically 10% from the measured ones, and within 25% four times in five, though small ones can be far off."}, "notes": ["The gradients are for atoms at rest. Vzz is the tensor's principal value of largest size. A coupling is the size of eQVzz/h, for the isotope's tabulated quadrupole moment Q (Stone, IAEA, INDC(NDS)-0833, 2021). A site's number counts its element's sites in the structure's order."], "caution": "Some of these results are doubtful; see the notes after them.", "values": {"sites": {"Mo": {"Vzz_1e21_V_per_m2": -2.25, "asymmetry": 0.27, "Vzz_axis": "along b", "isotope": "95Mo", "quadrupole_coupling_size_MHz": 1.2, "highest_NQR_line_MHz": 0.354}, "Ni1": {"Vzz_1e21_V_per_m2": -1.69, "asymmetry": 0.58, "isotope": "61Ni", "quadrupole_coupling_size_MHz": 6.62, "highest_NQR_line_MHz": 3.49}, "Ni2": {"Vzz_1e21_V_per_m2": -2.61, "asymmetry": 0.34, "isotope": "61Ni", "quadrupole_coupling_size_MHz": 10.2, "highest_NQR_line_MHz": 5.22}, "Ni3": {"Vzz_1e21_V_per_m2": -0.79, "asymmetry": 0.15, "isotope": "61Ni", "quadrupole_coupling_size_MHz": 3.08, "highest_NQR_line_MHz": 1.55}, "Rh": {"Vzz_1e21_V_per_m2": -8.6, "asymmetry": 0.06}}}, "structure": {"cell": {"a": 8.163, "b": 3.589, "c": 7.7, "beta": 109.19}, "sites": [["Mo", "4i", 0.3255, 0, 0.7673], ["Ni", "4i", 0.0027, 0, 0.3371], ["Ni", "4i", 0.3337, 0, 0.446], ["Ni", "4i", 0.334, 0, 0.1157], ["Rh", "2a", 0, 0, 0]], "relaxed_in": "r²SCAN", "starting_structure": "a calculated one from the Alexandria database"}, "ground_state": {"method": "r²SCAN", "program": "our DFT code", "energy_above_hull_meV_per_atom": 29, "magnetic_order": "none"}, "notes_on_the_results": {"notes": ["By Löwdin's projections, Mo's d orbitals hold 5.37 electrons, and dxy + dx²−y² − (dxz + dyz)/2 − dz² is −0.03, with z along the axis of Vzz. These counts move charge from anions to cations, so they compare only between sites with like neighbours, and to about 0.03 electron. A positive imbalance makes Vzz more positive, but uneven p orbitals, which aren't counted, often outweigh it.", "The gradient at Ni1, Ni2 and Ni3 is less sure than the known error says. In our repeats of gradients over 0.3 × 10²¹ V/m² that passed our other checks, our DFT code's and VASP's sizes differed by over a quarter at 17 of 48 sites of Ni and 12 of 44 of Ir, against 4% of all others.", "At Ni1, Ni2, Ni3 and Rh, a coarser mesh of k-points may change the gradient by up to a quarter, or by 0.04 × 10²¹ V/m² where it is small."]}, "run_times": {"this_property": ["Our DFT code, r²SCAN single point with electric field gradients, 2 runs (9 atoms): 36 s (1,944 k-points) and 60 s (3,888 k-points) on 16 vCPUs (AMD EPYC).", "Our DFT code, r²SCAN single point (9 atoms, 864 k-points): 24 s on 16 vCPUs (AMD EPYC).", "Together these used 32 vCPU-minutes."]}}